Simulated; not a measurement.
{"formula": "BaGd2NiO5", "space_group": "Immm", "property": "magnetic ground state among collinear orders", "method": {"name": "r²SCAN+U (U = 2.4 eV on Ni)", "program": "dft", "known_error": "On oxides and halides with a U in our tests, it told rightly whether a magnet has a net moment or is an antiferromagnet in 158 of 184, missed measured ordered moments by 0.3 μB on average, and gave an order to 10 of 11 that really have none. Its competing phases and elements may have used one too. Put on one zero, their energies agreed within 0.13 meV per atom in nine of ten, but about one magnetic run in fifty ended in another state."}, "notes": ["The moments are spins alone, and a site's is that within a sphere whose radius is about 0.4 of its atom's shortest bond.", "A label such as O2 counts that element's sites, in the structure's order.", "In our tests on oxides, the gap in r²SCAN with a U missed measured ones by 0.5 eV on average, and was about as often too wide as too narrow."], "caution": "Some of these results are doubtful; see the notes after them.", "values": {"magnetic_order": "antiferromagnetic", "kind_of_order_is_decided_in_this_method": true, "net_moment_μB_per_formula_unit": 0.0, "site_moments_μB": {"Gd": [6.86, -6.86], "Ni": [1.61, -1.61], "O2": [0.04, -0.04]}, "list_of_orders": [{"order": "the ground state's order (spins opposed in all of the Ni–Ni pairs at 3.80 Å, none at 5.82 Å, half at 6.71 Å, all of the Gd–Gd pairs at 4.66 Å and none of the Gd–Ni pairs at 4.48 Å)", "energy_meV_per_magnetic_atom": -22}, {"order": "spins opposed in all of the Ni–Ni pairs at 3.80 Å, all at 5.82 Å, half at 6.71 Å, all of the Gd–Gd pairs at 4.66 Å and half of the Gd–Ni pairs at 4.48 Å", "energy_meV_per_magnetic_atom": -18.2}, {"order": "spins opposed in all of the Ni–Ni pairs at 3.80 Å, all at 5.82 Å, half at 6.71 Å, none of the Gd–Gd pairs at 4.66 Å and half of the Gd–Ni pairs at 4.48 Å", "energy_meV_per_magnetic_atom": -18.0}, {"order": "parallel spins", "energy_meV_per_magnetic_atom": 0}, {"order": "Gd opposed to Ni (spins opposed in none of the Ni–Ni pairs at 3.80 Å, none at 5.82 Å, none at 6.71 Å, none of the Gd–Gd pairs at 4.66 Å and all of the Gd–Ni pairs at 4.48 Å)", "energy_meV_per_magnetic_atom": 3.9}]}, "structure": {"cell": {"a": 3.799, "b": 5.823, "c": 11.474}, "sites": [["Ba", "2a", 0, 0, 0], ["Gd", "4j", 0.5, 0, 0.2969], ["Ni", "2c", 0.5, 0.5, 0], ["O", "2d", 0.5, 0, 0.5], ["O", "8l", 0, 0.2408, 0.3527]], "relaxed_in": "r²SCAN+U (U = 2.4 eV on Ni)", "starting_structure": "a measured one from the Crystallography Open Database"}, "ground_state": {"method": "r²SCAN+U", "program": "dft", "energy_above_hull_meV_per_atom": 0}, "notes_on_the_results": {"notes": ["By their coarse meshes of k-points, the list's energies can be several meV off.", "Ni spins are opposed in all of the Ni–Ni pairs at 3.80 Å. Gd spins are opposed in half of the Gd–Gd pairs at 3.64 Å and in all at 3.80 Å. The spins form (101) layers 1.1 to 1.5 Å apart, three up and three down. The pairs of Ni spins that O bridges at over 140° are Ni–O–Ni at 3.80 Å (180°), all opposed.", "This is the lowest state found from 11 collinear starts. The list's distances and energies, per Gd or Ni atom, are from rougher runs with fewer k-points, on the structure relaxed from parallel spins. With the full k-points, and relaxed only where that promised a gain, this state lies 22 meV per Gd or Ni atom below parallel spins. Relaxing this order promised next to no gain, so its structure is the one to which the parallel start relaxed. The list leaves out further states, from −14.4 up."]}}